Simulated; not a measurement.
{"material": "amorphous SiO₂/largely crystalline HfO₂ with an oxide layer of 75% Mo and 25% V", "family": "dipole layers between amorphous silica and largely crystalline hafnia", "design": {"dopant": "V", "codopant": "Mo", "share": 75}, "added_cations_1e14_per_cm2": {"Mo": 5.44, "V": 1.81}, "method": "Learned potentials made this structure. NEP89 quenched the two films, and PET-MAD relaxed them, and then, with every mass set to 25 u, melted the middle of the stack at 5000 K, held it at 3200 K for 4.5 ps, cooled it to 1400 K in 9 ps and then to 100 K, and relaxed it. r²SCAN at 500 eV (PAW, Γ point, dipole correction) then relaxed it for up to 12 steps, towards 0.12 eV/Å. Atoms tagged 0 stayed where the potentials put them, and those tagged 2 moved as one body. The undoped stacks' and crystalline oxides' values were calculated beforehand in the DFT code, with the same PAW files. A threshold shift is the vacuum step of a blank, which is the same stack with a layer of HfO₂, less this stack's.", "check_against_measurements": "This method missed its check: for six elements, differences between mean shifts were 0.32 V off, where 0.25 was allowed and predicting no change gives 0.44. That supports a large change's direction, and not its size. The other quantities are unchecked. No measured shift was compared for Mo. No measured shift was compared for V.", "limits": "There is no silicon channel, gate metal or fixed charge, and the layer was put at the interface by hand. The potentials have no explicit long-range electrostatics. PET-MAD's energies favour large dipoles more than r²SCAN's do, so it probably exaggerates differences between layers. The slab's free faces can set its gap. The melt's height is fixed by an assumed volume for each oxide, which the added thickness mostly repeats.", "note": "This is one small glass. Its step scatters from glass to glass by 0.6 to 1.2 V, depending on the layer, so only the mean of many is a prediction. A state's shares are as the DFT code divides it among the atoms, and another division would give other shares.", "zero_of_the_shifts": "The blank only adds HfO₂ to HfO₂, which should shift nothing, yet its vacuum step lies 0.26 ± 0.05 V from that of the stack with no layer, for an unknown cause. So the zero of these shifts is unsure by about that much, and those from the blank were mostly more negative than the measured ones. This layer's mean shift is negative from the blank and positive from the stack with no layer, so the calculation doesn't show which way it moves a threshold.", "threshold_shift_of_all_cells_V": {"mean": -0.216, "standard_error": 0.086, "cells": 121, "mean_from_the_stack_with_no_layer": 0.033}, "r2SCAN": {"vacuum_step_hafnia_less_silica_eV": -2.338, "slab_gap_eV": 2.511, "highest_filled_state_shares": {"O": 0.93, "Si": 0.0, "Hf": 0.03, "Mo": 0.03, "V": 0.0}, "lowest_empty_state_shares": {"O": 0.35, "Si": 0.0, "Hf": 0.03, "Mo": 0.4, "V": 0.22}, "threshold_shift_V": 0.339, "largest_force_left_eV_per_angstrom": 0.866, "dopants": {"Mo": {"effective_coordination_number": 4.08, "oxygen_bond_angstrom": 1.813, "share_of_its_oxygens_on_Si": 0.04, "share_of_its_oxygens_on_Hf": 0.62}, "V": {"effective_coordination_number": 3.7, "oxygen_bond_angstrom": 1.706, "share_of_its_oxygens_on_Si": 0.38, "share_of_its_oxygens_on_Hf": 0.25}}, "Si_O_Si_bridges": 46, "oxygens_on_one_Si": 4, "O_O_bonds": 0}, "HSE06_on_that_structure": {"vacuum_step_hafnia_less_silica_eV": -2.457, "slab_gap_eV": 3.549}, "structure_from_the_learned_potentials": {"cell_angstrom": [10.5, 10.5, 31.0], "elements": "O O O O Si O O Si O O O Si O O Si O O Si O O O O O O O O O O Si O Si O Si O O Si O Si O O O O Si O Si O O Si O O Si Si Si O O Si O O O O O Si Si O Si Si O Si Si Si O O O O O O O O O O O Hf Hf O Hf Hf O O O O O O O O O O O O O Hf O Hf O Hf O O O Hf O O O O Hf O O O O O Hf O Hf O Hf Hf Hf Hf Hf Hf Hf Hf O O O Hf Hf O O Hf O O O Hf O Hf O O O O O Mo Mo O O O O O Mo V Mo O O O V O O O O Mo O Mo O O O O O", "tags": "1011110101001111001100110100100110001000100101010101011100000001010010011121111122212121112221212222221212111222111122121121111121221222222211121111111111111111111111111111111", "positions_angstrom": [[1.365, 1.95, 10.125], [8.316, 8.392, 5.649], [4.895, 4.458, 12.241], [1.86, 0.385, 12.114], [2.511, 1.615, 11.257], [8.237, 4.838, 12.308], [6.318, 6.711, 5.47], [3.667, 3.889, 13.127], [1.421, 1.264, 5.724], [4.613, 9.279, 10.501], [6.534, 1.057, 6.149], [5.37, 5.598, 6.162], [3.822, 1.216, 10.389], [4.325, 5.084, 9.766], [8.669, 8.955, 11.701], [10.401, 3.549, 12.661], [9.181, 1.003, 5.79], [1.27, 0.757, 9.021], [7.885, 10.132, 12.45], [7.105, 7.131, 21.744], [0.269, 9.429, 5.925], [5.67, 9.144, 5.957], [8.197, 7.522, 12.308], [3.26, 7.454, 9.26], [2.613, 5.385, 7.765], [6.545, 6.021, 10.796], [7.86, 4.992, 8.326], [8.038, 2.604, 7.507], [5.037, 5.596, 11.128], [3.978, 0.631, 5.925], [2.709, 4.539, 6.381], [9.078, 6.236, 10.202], [3.594, 8.049, 10.738], [3.137, 3.019, 6.678], [5.168, 0.045, 8.222], [8.206, 8.943, 8.549], [1.125, 9.862, 9.805], [0.126, 0.5, 6.308], [1.202, 4.577, 5.789], [2.591, 0.856, 8.094], [2.876, 2.783, 12.257], [9.595, 8.329, 7.971], [6.825, 8.054, 6.232], [6.859, 8.089, 19.47], [2.78, 1.459, 6.593], [6.311, 0.783, 10.651], [8.992, 4.563, 5.987], [8.009, 6.177, 11.427], [10.44, 6.802, 5.996], [8.096, 2.206, 12.046], [10.389, 5.257, 6.469], [1.206, 9.573, 11.405], [3.793, 6.082, 8.606], [10.25, 9.17, 11.944], [9.318, 3.662, 10.176], [7.048, 0.964, 12.096], [3.939, 5.173, 5.493], [8.042, 10.459, 7.984], [7.034, 8.044, 7.86], [0.086, 0.824, 7.92], [4.993, 6.322, 7.563], [9.786, 8.22, 6.355], [7.77, 4.099, 6.977], [8.226, 8.981, 10.142], [9.235, 4.966, 9.196], [4.984, 0.217, 9.862], [6.305, 4.276, 6.318], [5.329, 0.082, 6.599], [9.027, 3.502, 11.78], [7.97, 1.132, 6.872], [10.423, 5.112, 8.104], [2.262, 8.385, 11.575], [7.566, 2.126, 20.529], [1.935, 10.27, 21.03], [5.77, 7.02, 25.476], [8.812, 7.303, 18.165], [9.887, 3.554, 21.842], [10.051, 1.788, 19.873], [9.867, 6.986, 21.87], [3.4, 6.975, 18.166], [8.532, 1.769, 23.713], [1.812, 8.766, 25.102], [4.399, 0.017, 24.003], [4.575, 10.489, 21.925], [9.646, 3.519, 24.002], [0.798, 5.282, 21.405], [5.81, 5.263, 23.52], [4.584, 4.996, 16.376], [9.616, 8.811, 20.025], [3.725, 8.575, 20.225], [8.212, 7.015, 25.528], [2.96, 0.016, 25.526], [3.283, 5.267, 23.714], [10.022, 0.049, 21.872], [0.519, 7.018, 25.474], [8.566, 3.366, 18.016], [5.77, 3.516, 25.477], [0.562, 8.765, 23.517], [2.96, 3.516, 25.53], [1.812, 5.266, 25.102], [8.211, 0.016, 25.526], [7.064, 8.765, 25.103], [5.738, 7.682, 16.838], [1.812, 1.764, 25.102], [1.957, 3.517, 21.65], [0.56, 5.267, 23.516], [9.615, 4.396, 15.63], [0.7, 8.677, 21.375], [8.047, 10.418, 18.323], [3.283, 1.768, 23.713], [8.534, 8.766, 23.713], [8.532, 5.267, 23.712], [7.377, 8.785, 17.466], [2.326, 1.811, 19.893], [4.908, 3.534, 21.8], [0.161, 9.544, 17.417], [8.211, 3.518, 25.529], [5.81, 1.758, 23.52], [8.46, 6.936, 20.272], [0.56, 1.758, 23.518], [3.424, 3.536, 20.191], [5.304, 10.163, 19.561], [7.063, 1.765, 25.104], [8.665, 0.248, 20.153], [9.309, 6.496, 15.367], [5.895, 5.457, 21.486], [0.909, 1.671, 21.36], [5.896, 1.484, 21.417], [4.397, 3.518, 24.006], [8.895, 3.578, 20.042], [2.96, 7.016, 25.527], [5.811, 8.764, 23.519], [10.398, 6.308, 13.737], [9.649, 0.017, 24.001], [7.063, 5.266, 25.104], [3.283, 8.766, 23.713], [0.52, 3.518, 25.472], [4.398, 7.018, 24.003], [5.77, 0.018, 25.475], [0.519, 0.017, 25.474], [4.593, 5.38, 19.911], [5.759, 8.751, 21.175], [4.653, 1.883, 19.906], [9.648, 7.017, 24.001], [9.92, 1.675, 16.2], [7.344, 5.718, 15.445], [8.472, 8.203, 15.846], [5.036, 6.864, 14.254], [1.318, 7.85, 19.325], [3.268, 6.807, 19.824], [8.85, 2.954, 16.314], [4.377, 3.341, 14.453], [1.927, 7.013, 21.533], [2.474, 4.924, 13.543], [7.209, 2.446, 15.555], [9.937, 5.368, 19.875], [3.528, 0.15, 19.744], [6.025, 1.184, 15.184], [3.709, 3.216, 16.315], [7.442, 5.018, 20.276], [6.568, 10.309, 15.848], [0.424, 6.875, 16.621], [0.838, 5.1, 12.857], [2.088, 3.131, 15.919], [6.029, 1.124, 13.393], [4.299, 6.928, 11.634], [4.586, 1.516, 16.164], [5.654, 6.3, 15.709], [7.17, 10.277, 21.448], [0.091, 7.981, 18.003], [2.135, 5.21, 19.803], [2.963, 10.339, 18.206], [4.611, 6.997, 21.841], [1.039, 5.635, 11.389], [3.624, 3.379, 18.073]]}, "structure_after_r2SCAN": {"cell_angstrom": [10.5, 10.5, 31.0], "elements": "O O O O Si O O Si O O O Si O O Si O O Si O O O O O O O O O O Si O Si O Si O O Si O Si O O O O Si O Si O O Si O O Si Si Si O O Si O O O O O Si Si O Si Si O Si Si Si O O O O O O O O O O O Hf Hf O Hf Hf O O O O O O O O O O O O O Hf O Hf O Hf O O O Hf O O O O Hf O O O O O Hf O Hf O Hf Hf Hf Hf Hf Hf Hf Hf O O O Hf Hf O O Hf O O O Hf O Hf O O O O O Mo Mo O O O O O Mo V Mo O O O V O O O O Mo O Mo O O O O O", "tags": "1011110101001111001100110100100110001000100101010101011100000001010010011121111122212121112221212222221212111222111122121121111121221222222211121111111111111111111111111111111", "positions_angstrom": [[1.362, 1.956, 10.102], [8.316, 8.392, 5.649], [4.916, 4.472, 12.279], [1.852, 0.416, 12.108], [2.512, 1.611, 11.217], [8.292, 4.792, 12.313], [6.318, 6.711, 5.47], [3.682, 3.82, 13.09], [1.421, 1.264, 5.724], [4.7, 9.253, 10.49], [6.534, 1.057, 6.149], [5.37, 5.598, 6.162], [3.838, 1.178, 10.395], [4.335, 5.099, 9.785], [8.743, 8.89, 11.674], [10.47, 3.523, 12.648], [9.181, 1.003, 5.79], [1.27, 0.757, 9.021], [8.012, 10.096, 12.427], [8.313, 6.622, 21.456], [0.269, 9.429, 5.925], [5.67, 9.144, 5.957], [8.26, 7.488, 12.305], [3.284, 7.446, 9.289], [2.613, 5.385, 7.765], [6.586, 5.985, 10.817], [7.86, 4.992, 8.326], [8.038, 2.604, 7.507], [5.07, 5.595, 11.142], [3.978, 0.631, 5.925], [2.709, 4.539, 6.381], [9.109, 6.212, 10.221], [3.661, 8.047, 10.75], [3.137, 3.019, 6.678], [5.168, 0.045, 8.222], [8.206, 8.943, 8.549], [1.165, 9.861, 9.806], [0.126, 0.5, 6.308], [1.202, 4.577, 5.789], [2.591, 0.856, 8.094], [2.838, 2.858, 12.127], [9.595, 8.329, 7.971], [6.825, 8.054, 6.232], [7.914, 7.469, 19.198], [2.78, 1.459, 6.593], [6.331, 0.774, 10.703], [8.992, 4.563, 5.987], [8.049, 6.141, 11.453], [10.44, 6.802, 5.996], [8.213, 2.158, 11.994], [10.389, 5.257, 6.469], [1.258, 9.569, 11.404], [3.793, 6.082, 8.606], [10.321, 9.09, 11.914], [9.365, 3.655, 10.159], [7.174, 0.922, 12.088], [3.939, 5.173, 5.493], [8.042, 10.459, 7.984], [7.034, 8.044, 7.86], [0.086, 0.824, 7.92], [4.993, 6.322, 7.563], [9.786, 8.22, 6.355], [7.77, 4.099, 6.977], [8.225, 8.965, 10.14], [9.235, 4.966, 9.196], [5.021, 0.207, 9.868], [6.305, 4.276, 6.318], [5.329, 0.082, 6.599], [9.102, 3.486, 11.76], [7.97, 1.132, 6.872], [10.423, 5.112, 8.104], [2.362, 8.433, 11.605], [8.807, 1.648, 20.41], [3.144, 9.753, 20.8], [6.99, 6.486, 25.23], [9.95, 6.912, 17.846], [11.093, 3.059, 21.594], [11.291, 1.296, 19.651], [11.054, 6.456, 21.587], [4.448, 6.44, 18.07], [9.752, 1.235, 23.468], [3.032, 8.232, 24.856], [5.619, -0.517, 23.757], [5.809, 9.978, 21.619], [10.866, 2.985, 23.757], [1.963, 4.738, 21.161], [7.03, 4.729, 23.274], [4.944, 4.998, 15.904], [10.704, 8.31, 19.799], [4.895, 8.079, 20.035], [9.432, 6.481, 25.282], [4.18, -0.518, 25.281], [4.503, 4.733, 23.469], [11.235, -0.479, 21.63], [1.739, 6.484, 25.228], [9.656, 2.611, 17.815], [6.99, 2.982, 25.232], [1.782, 8.231, 23.271], [4.18, 2.982, 25.284], [3.032, 4.732, 24.856], [9.431, -0.518, 25.28], [8.284, 8.231, 24.858], [6.223, 7.642, 16.678], [3.032, 1.23, 24.856], [3.17, 2.964, 21.416], [1.78, 4.733, 23.27], [10.281, 4.26, 15.646], [1.864, 8.167, 21.12], [9.131, 10.038, 18.197], [4.503, 1.234, 23.468], [9.754, 8.232, 23.467], [9.752, 4.734, 23.466], [7.929, 8.669, 17.424], [3.551, 1.274, 19.607], [6.132, 2.994, 21.558], [1.231, 9.505, 17.522], [9.431, 2.984, 25.284], [7.03, 1.224, 23.274], [9.64, 6.393, 19.948], [1.78, 1.224, 23.272], [4.651, 2.976, 19.943], [6.485, 9.496, 19.078], [8.283, 1.231, 24.858], [9.868, -0.194, 19.956], [9.908, 6.399, 15.724], [7.124, 4.937, 21.242], [2.151, 1.146, 21.109], [7.106, 1.021, 21.21], [5.617, 2.984, 23.76], [10.112, 3.059, 19.755], [4.18, 6.482, 25.282], [7.031, 8.23, 23.274], [10.544, 6.224, 13.844], [10.869, -0.517, 23.755], [8.283, 4.732, 24.858], [4.503, 8.232, 23.467], [1.74, 2.984, 25.226], [5.618, 6.484, 23.757], [6.99, -0.516, 25.23], [1.739, -0.517, 25.228], [5.798, 4.874, 19.722], [6.935, 8.231, 20.904], [5.89, 1.296, 19.651], [10.868, 6.483, 23.755], [10.595, 1.493, 15.366], [7.953, 5.466, 15.971], [8.883, 8.051, 15.79], [6.282, 6.723, 14.034], [2.434, 7.477, 19.135], [4.444, 6.267, 19.727], [9.595, 2.68, 16.027], [4.376, 2.998, 14.293], [3.112, 6.501, 21.316], [2.555, 4.853, 13.652], [7.799, 2.356, 15.51], [11.133, 4.834, 19.586], [4.726, -0.421, 19.464], [6.6, 1.055, 15.254], [4.266, 3.245, 16.205], [8.648, 4.488, 20.02], [7.157, 10.208, 16.024], [1.393, 7.018, 16.306], [0.93, 5.054, 12.91], [2.596, 3.266, 16.413], [6.326, 1.074, 13.508], [4.361, 6.937, 11.668], [5.173, 1.469, 16.069], [6.345, 6.208, 15.645], [8.319, 9.766, 21.149], [1.174, 7.859, 17.872], [3.331, 4.674, 19.642], [4.096, 9.767, 17.959], [5.806, 6.471, 21.602], [1.148, 5.659, 11.469], [4.874, 3.177, 17.912]]}, "run_times": ["melt and quench of 2 cells with the learned potential PET-MAD, 64 runs (175 atoms): 3,344 to 6,126 s each on 4 vCPUs (AMD EPYC, Intel Xeon).", "r²SCAN relaxation, 128 runs (175 atoms): 108 to 1,922 s each on 16 vCPUs (AMD EPYC, Intel Xeon).", "HSE06 single point, 3 runs (175 atoms): 608 to 1,364 s each on 16 vCPUs (AMD EPYC, Intel Xeon)."]}